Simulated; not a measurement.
{"formula": "CrAs", "space_group": "Pnma", "property": "relaxed structure and ground state", "method": {"name": "rev-vdW-DF2", "program": "VASP 6.6.1", "in_general": "The crystal is relaxed with density functional theory in VASP, a plane-wave PAW code, using rev-vdW-DF2, a nonlocal van der Waals functional, with spin. DFT starts from a learned potential's guess (PET-MAD or PET-OMat) where that lies near the starting structure, and from the starting structure too where the guess goes far. A few collinear magnetic orders are tried wherever a moment survives, and the relaxation keeps the starting symmetry unless such an order lowers it. All this is at 0 K, for perfectly ordered crystals, without zero-point energy, spin–orbit coupling or a Hubbard U. VASP gives the energies, forces and stresses, and our own optimiser moves the atoms and the cell, with the stress corrected for the finite cutoff.", "caveats": ["This functional's exchange is a GGA's, which makes a magnetic insulator's gap far too narrow, or closes it. In our test rev-vdW-DF2 gave NiCl₂ 1.0 eV, where HSE06 gave 4.2."]}, "notes": ["This functional's exchange is a GGA's, which makes a magnetic insulator's gap far too narrow, or closes it. In our test rev-vdW-DF2 gave NiCl₂ 1.0 eV, where HSE06 gave 4.2."], "values": {"volume_Å3_per_atom": 15.11, "density_g_per_cm3": 6.97, "formation_energy_eV_per_atom": -0.19, "band_gap_eV": 0.0, "magnetic_order": "antiferromagnetic", "net_spin_moment_μB_per_formula_unit": 0.0, "largest_atomic_spin_moment_μB": 2.01}, "structure": {"cell": {"a": 5.513, "b": 3.601, "c": 6.088}, "sites": [["Cr", "4c", 0.0114, 0.25, 0.1981], ["As", "4c", 0.1961, 0.25, 0.5827]], "relaxed_in": "rev-vdW-DF2", "starting_structure": "a measured one from the Crystallography Open Database", "before_relaxation": {"space_group": "Pnma", "cell": {"a": 5.741, "b": 3.486, "c": 6.222}, "sites": [["Cr", "4c", 0.01, 0.25, 0.19], ["As", "4c", 0.2, 0.25, 0.58]]}}, "measured": ["Measured at an unlisted temperature: a = 5.741 Å, b = 3.486 Å and c = 6.222 Å (Wyckoff, Crystal Structures, volume 1, 1963; COD 9008929). The relaxed volume is 2.9% smaller. In the measured cell, the relaxed fractional coordinates put every atom within 0.06 Å of its measured place."], "notes_on_the_results": {"notes": ["Relaxed CrAs: space group Pnma, 8 atoms in the primitive cell, 15.11 Å³ per atom, 6.97 g/cm³", "Neighbours: Cr has 6 As (1 at 2.44, 4 at 2.52 and 1 at 2.55 Å) and 4 Cr (2 at 2.83 and 2 at 3.01 Å) [CrAs₆ octahedron, angles 72 to 105°]. As has 6 Cr (1 at 2.44, 4 at 2.52 and 1 at 2.55 Å).", "Formation energy: −0.190 eV per atom, from antiferromagnetic bcc Cr (space group Im-3m) and grey As (space group R-3m).", "Magnetism: antiferromagnetic, with no net moment. Spins are opposed in all of the Cr–Cr pairs at 2.83 Å and in all at 3.01 Å. The spins form alternating (101) layers, 1.6 to 2.5 Å apart. The moments within atomic spheres, whose radii are about 0.4 of each atom's shortest bond and so grow with it, are Cr ±2.01 μB.", "This is the lowest state found from 15 collinear starts. On the structure relaxed from parallel spins, rougher runs with fewer k-points give the states these energies in meV per Cr, by the share of Cr–Cr pairs that are opposed: half at 2.85 Å, all at 3.25 Å and all at 5.64 Å, −26; half at 2.85 Å, all at 3.25 Å and none at 5.64 Å, −21; parallel, 0; this order (all at 2.85 Å, all at 3.25 Å and none at 5.64 Å), +5.3. With each relaxed and with the full k-points, this state lies 51 meV per Cr below parallel spins. The order that is lowest in the list ends 4.2 meV per Cr above this one. The list leaves out further states, from +30 up.", "This order ends lower than in the list, after a relaxation that strains the crystal by up to 2.5% and shifts atoms by up to 0.13 Å.", "Band gap (rev-vdW-DF2): none, so it is a metal. The density of states at the Fermi level, averaged over about 0.1 eV, is 0.42 per eV per atom."]}, "run_times": {"this_calculation": ["VASP, rev-vdW-DF2 single point, 11 runs (8 atoms): from 55 s (200 k-points, light settings) to 3.1 min (384 k-points, spin-polarised) on 16 vCPUs, summing to 20 min.", "VASP, rev-vdW-DF2 single point, 11 runs (16 atoms, spin-polarised): from 2.7 min (96 k-points, light settings) to 7.1 min (192 k-points) on 32 vCPUs, summing to 46 min.", "The learned potential PET-OMat, finite-difference Hessian to precondition DFT's relaxation, 4 runs: from 10 s (8 atoms) to 11 s (16 atoms) on 4 vCPUs (Intel Xeon), summing to 41 s.", "VASP, rev-vdW-DF2 relaxation, 2 runs (8 atoms, 168 k-points, spin-polarised): 8.2 min (5 steps) and 12 min (6 steps) on 16 vCPUs.", "VASP, rev-vdW-DF2 relaxation, 2 runs (16 atoms, spin-polarised): 11 min (84 k-points, 5 steps) and 26 min (90 k-points, 6 steps) on 32 vCPUs.", "VASP, rev-vdW-DF2 single point with band energies (8 atoms, 384 k-points, bands at 176 k-points, spin-polarised): 7.8 min on 16 vCPUs (AMD EPYC).", "Together these used 57 vCPU-hours."]}}